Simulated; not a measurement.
{"formula": "Ti2GeO6", "space_group": "P4_2/mnm", "property": "orbital make-up of the electronic states", "method": {"name": "r²SCAN, with Löwdin's projections of the states", "program": "our DFT code", "known_error": "In our tests on 61 crystals, our DFT code and VASP agreed within 0.05 eV on a centre and 1 point on a share nine times in ten, but another choice of orbitals often changes a share by 10 to 60% of itself, and typically moves a centre by 0.1 eV, or by 0.3 for an early metal's d and 0.7 for a metal's p."}, "notes": ["Our DFT code projects the states on free atoms' orbitals, made orthogonal by Löwdin's method, and our own script averages over energy, so counts and shares are approximate.", "A shell's centre is the mean energy of the middle 80% of its filled states, over all its element's atoms, and its marks are the means around their 10% and 90% points. Its count includes its share of the bonds, so a formally empty shell has one too.", "What a shell has below the lowest energy that is counted, as in the 2s bands of N, O and F, is left out, so its count can be short.", "Energies are from the valence-band top, and states are counted down to −12 eV, or −17 for Ge 4s. A shell may have gaps between its marks, so its centre is a mean and needn't be a level. Weight in a distant band can pull a mark far out, and the centre too.", "The shares of the highest filled and the lowest empty state are means over any states that are degenerate with them. Those within 0.3 eV can differ, since a flatter band nearby can outweigh that state.", "The rest of the states lies in shells that aren't named, such as most elements' outer s, or in no orbital, as between the atoms. Most metals' empty p shells aren't projected on, so their neighbours' counts and shares take in part of that weight.", "The remaining notes are on the crystal's structure and ground state.", "The gap in r²SCAN is typically 20 to 30% too narrow, by our tests."], "values": {"filled_shells": {"Ti 3d": {"electrons_per_atom": 1.9, "centre_eV": -3.73, "lower_mark_eV": -5.9, "upper_mark_eV": -1.8}, "Ge 4s": {"electrons_per_atom": 0.6, "centre_eV": -8.03, "lower_mark_eV": -8.2, "upper_mark_eV": -6.2}, "Ge 4p": {"electrons_per_atom": 0.9, "centre_eV": -5.22, "lower_mark_eV": -6.0, "upper_mark_eV": -3.2}, "O 2p": {"electrons_per_atom": 4.9, "centre_eV": -2.99, "lower_mark_eV": -5.8, "upper_mark_eV": -1.0}}, "shares_within_0.3_eV_of_the_valence_band_top_percent": {"O 2p": 98, "Ti 3d": 1, "the rest": 1}, "shares_within_0.3_eV_of_the_conduction_band_bottom_percent": {"Ti 3d": 81, "Ge 4s": 10, "O 2p": 7, "Ge 4p": 1, "the rest": 2}, "shares_of_the_highest_filled_state_percent": {"O 2p": 99, "Ti 3d": 1}, "shares_of_the_lowest_empty_state_percent": {"Ti 3d": 81, "Ge 4s": 11, "O 2p": 5, "the rest": 2}}, "structure": {"cell": {"a": 4.534, "c": 8.807}, "sites": [["Ti", "4e", 0, 0, 0.3344], ["Ge", "2a", 0, 0, 0], ["O", "4f", 0.2996, 0.2996, 0], ["O", "8j", 0.3077, 0.3077, 0.3385]], "relaxed_in": "r²SCAN", "starting_structure": "a calculated one from the Alexandria database"}, "ground_state": {"method": "r²SCAN", "program": "our DFT code", "energy_above_hull_meV_per_atom": 34, "magnetic_order": "none"}, "run_times": {"this_property": ["Our DFT code, r²SCAN single point with density of states (18 atoms, 108 k-points, 1,008-point k-mesh for the density of states): 13 s on 16 vCPUs (AMD EPYC)."]}}